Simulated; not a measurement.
{"material": "amorphous SiO₂/largely crystalline HfO₂ with an oxide layer of 75% Mg and 25% Zr", "family": "dipole layers between amorphous silica and largely crystalline hafnia", "design": {"dopant": "Zr", "codopant": "Mg", "share": 75}, "added_cations_1e14_per_cm2": {"Mg": 5.44, "Zr": 1.81}, "method": "Learned potentials made this structure. NEP89 quenched the two films, and PET-MAD relaxed them, and then, with every mass set to 25 u, melted the middle of the stack at 5000 K, held it at 3200 K for 4.5 ps, cooled it to 1400 K in 9 ps and then to 100 K, and relaxed it. r²SCAN at 500 eV (PAW, Γ point, dipole correction) then relaxed it for up to 12 steps, towards 0.12 eV/Å. Atoms tagged 0 stayed where the potentials put them, and those tagged 2 moved as one body. The undoped stacks' and crystalline oxides' values were calculated beforehand in the DFT code, with the same PAW files. A threshold shift is the vacuum step of a blank, which is the same stack with a layer of HfO₂, less this stack's.", "check_against_measurements": "This method missed its check: for six elements, differences between mean shifts were 0.32 V off, where 0.25 was allowed and predicting no change gives 0.44. That supports a large change's direction, and not its size. The other quantities are unchecked. No measured shift was compared for Zr.", "limits": "There is no silicon channel, gate metal or fixed charge, and the layer was put at the interface by hand. The potentials have no explicit long-range electrostatics. PET-MAD's energies favour large dipoles more than r²SCAN's do, so it probably exaggerates differences between layers. The slab's free faces can set its gap. The melt's height is fixed by an assumed volume for each oxide, which the added thickness mostly repeats.", "note": "This is one small glass. Its step scatters from glass to glass by 0.6 to 1.2 V, depending on the layer, so only the mean of many is a prediction. A state's shares are as the DFT code divides it among the atoms, and another division would give other shares.", "zero_of_the_shifts": "The blank only adds HfO₂ to HfO₂, which should shift nothing, yet its vacuum step lies 0.26 ± 0.05 V from that of the stack with no layer, for an unknown cause. So the zero of these shifts is unsure by about that much, and those from the blank were mostly more negative than the measured ones. This layer's mean shift is negative from the blank and positive from the stack with no layer, so the calculation doesn't show which way it moves a threshold.", "threshold_shift_of_all_cells_V": {"mean": -0.155, "standard_error": 0.074, "cells": 128, "mean_from_the_stack_with_no_layer": 0.11}, "r2SCAN": {"vacuum_step_hafnia_less_silica_eV": -1.683, "slab_gap_eV": 4.309, "highest_filled_state_shares": {"Si": 0.03, "O": 0.94, "Hf": 0.01, "Mg": 0.01, "Zr": 0.0}, "lowest_empty_state_shares": {"Si": 0.0, "O": 0.39, "Hf": 0.59, "Mg": 0.0, "Zr": 0.01}, "threshold_shift_V": 0.175, "largest_force_left_eV_per_angstrom": 1.224, "dopants": {"Mg": {"effective_coordination_number": 4.54, "oxygen_bond_angstrom": 2.062, "share_of_its_oxygens_on_Si": 0.38, "share_of_its_oxygens_on_Hf": 0.67}, "Zr": {"effective_coordination_number": 5.18, "oxygen_bond_angstrom": 2.081, "share_of_its_oxygens_on_Si": 0.25, "share_of_its_oxygens_on_Hf": 0.75}}, "Si_O_Si_bridges": 44, "oxygens_on_one_Si": 8, "O_O_bonds": 0}, "structure_from_the_learned_potentials": {"cell_angstrom": [10.5, 10.5, 28.0], "elements": "Si O O O O O O Si O Si O O Si O Si Si O O O O O O O Si O Si Si Si O Si O O Si O Si O O O Si Si O O O O O O Si Si O O O O O O Si Si O O O O O Si Si O O O O Si O Si O Si O Hf Hf O Hf Hf Hf O O Hf Hf O O Hf Hf O Hf O O O O O O O Hf O Hf Hf O O O Hf O O O O O O Hf O O Hf O O O Hf O O O Hf O O O Hf O Hf O O O O O O O Hf Hf O Hf Hf O O O O O O O Mg O O O Zr Mg O Mg O Mg O Zr O Mg Mg", "tags": "000101010101000101100110101010011100000101101001111000110010110010111110122221212221221211212122211112212211221111111222222112211121212112212111111111111111111111", "positions_angstrom": [[4.192, 7.309, 6.257], [10.113, 2.678, 6.933], [5.676, 0.878, 5.135], [4.286, 4.693, 12.106], [7.445, 2.252, 6.641], [4.325, 7.325, 12.285], [2.158, 2.069, 6.412], [5.494, 8.489, 11.907], [2.629, 6.923, 6.03], [0.244, 0.561, 11.706], [1.363, 6.406, 8.358], [2.364, 5.972, 10.798], [7.486, 5.762, 8.592], [6.693, 7.176, 8.478], [5.198, 10.013, 5.954], [8.301, 0.333, 9.798], [8.448, 8.192, 6.391], [7.728, 5.035, 9.976], [8.052, 9.268, 15.026], [10.499, 6.681, 5.99], [5.989, 3.708, 5.267], [3.232, 2.937, 10.568], [0.435, 7.617, 10.766], [3.377, 1.341, 7.207], [8.417, 6.778, 14.501], [1.363, 6.176, 6.73], [7.905, 5.402, 13.616], [5.959, 2.256, 6.017], [5.132, 10.019, 12.319], [1.162, 3.162, 7.093], [6.44, 9.789, 6.975], [3.682, 1.976, 15.84], [0.972, 6.273, 9.986], [9.475, 0.058, 10.855], [8.837, 1.728, 7.238], [5.156, 6.067, 5.898], [8.263, 9.516, 8.794], [6.666, 4.734, 7.637], [5.213, 7.354, 9.095], [8.948, 4.686, 11.02], [4.788, 8.552, 5.351], [2.952, 2.827, 13.268], [4.76, 6.049, 9.918], [4.737, 2.256, 7.117], [6.944, 0.567, 10.677], [1.644, 3.34, 8.649], [6.424, 5.077, 6.043], [6.124, 0.839, 12.07], [7.036, 1.05, 13.375], [8.864, 3.233, 11.63], [10.222, 1.122, 13.168], [8.926, 6.031, 7.908], [8.643, 1.626, 8.845], [3.774, 10.405, 6.623], [3.919, 3.113, 12.004], [8.206, 8.24, 13.74], [4.245, 7.67, 7.855], [7.83, 5.786, 5.543], [5.442, 8.468, 10.278], [1.404, 4.589, 6.407], [8.6, 5.781, 12.201], [0.581, 8.234, 12.293], [8.938, 6.659, 6.398], [8.978, 0.225, 6.626], [9.582, 8.581, 12.97], [2.813, 1.052, 8.705], [10.372, 5.114, 10.293], [2.14, 2.181, 9.691], [1.078, 1.551, 10.729], [3.891, 5.999, 11.282], [6.895, 8.186, 12.731], [8.029, 9.513, 7.183], [4.463, 9.542, 19.135], [9.624, 1.48, 22.438], [4.377, 9.314, 21.337], [0.878, 7.875, 22.862], [6.126, 1.479, 22.439], [0.706, 3.269, 17.322], [9.624, 6.73, 22.437], [0.894, 6.87, 18.878], [2.626, 8.197, 21.045], [7.874, 9.317, 21.34], [2.626, 6.727, 22.434], [4.431, 4.417, 19.223], [0.872, 5.434, 22.804], [0.876, 4.063, 21.336], [9.632, 5.855, 18.748], [7.87, 5.436, 22.811], [2.74, 0.607, 18.921], [0.843, 9.608, 19.139], [7.877, 2.629, 22.864], [2.595, 7.299, 17.101], [6.126, 2.949, 21.049], [1.081, 1.516, 15.774], [7.877, 7.878, 22.865], [4.375, 7.875, 22.863], [7.874, 4.066, 21.338], [8.542, 1.587, 15.387], [7.882, 8.427, 17.31], [6.133, 0.497, 18.692], [1.062, 9.396, 15.478], [2.626, 2.947, 21.044], [4.374, 2.626, 22.863], [4.406, 8.397, 17.312], [7.871, 0.187, 22.813], [9.614, 0.228, 20.853], [6.297, 1.807, 17.036], [6.077, 7.165, 16.844], [0.878, 2.625, 22.862], [2.621, 0.223, 20.852], [2.687, 5.677, 18.659], [4.389, 6.883, 18.768], [6.193, 9.716, 17.06], [2.733, 0.183, 15.445], [2.781, 9.976, 17.286], [3.728, 5.525, 14.985], [6.127, 4.447, 17.085], [0.876, 9.313, 21.336], [9.624, 8.201, 21.049], [6.121, 0.226, 20.853], [0.872, 0.184, 22.806], [4.376, 4.064, 21.336], [2.622, 5.472, 20.851], [6.353, 5.318, 13.817], [7.806, 1.625, 19.078], [6.126, 6.727, 22.438], [6.12, 5.476, 20.851], [6.08, 5.715, 18.701], [1.128, 1.686, 18.703], [2.747, 4.066, 17.301], [4.376, 0.184, 22.808], [9.459, 4.568, 17.191], [6.127, 8.2, 21.049], [4.396, 1.637, 18.852], [9.613, 5.476, 20.852], [7.812, 3.056, 17.551], [9.646, 0.559, 18.793], [9.625, 2.951, 21.049], [2.626, 1.478, 22.436], [0.886, 8.432, 17.404], [4.375, 5.433, 22.807], [9.722, 7.252, 16.974], [7.797, 4.343, 19.183], [0.806, 4.37, 19.1], [7.889, 9.561, 19.088], [8.725, 4.244, 14.382], [9.561, 9.857, 17.155], [5.634, 5.631, 15.516], [1.474, 7.38, 13.293], [3.92, 8.973, 15.246], [0.928, 4.311, 15.49], [2.785, 3.795, 15.039], [6.862, 0.553, 15.34], [5.206, 2.159, 11.963], [9.835, 5.505, 15.462], [7.845, 6.914, 18.732], [3.145, 7.338, 14.221], [9.588, 2.116, 17.542], [10.016, 0.353, 15.104], [1.174, 9.771, 12.099], [4.576, 3.054, 17.513], [8.61, 2.462, 13.403]]}, "structure_after_r2SCAN": {"cell_angstrom": [10.5, 10.5, 28.0], "elements": "Si O O O O O O Si O Si O O Si O Si Si O O O O O O O Si O Si Si Si O Si O O Si O Si O O O Si Si O O O O O O Si Si O O O O O O Si Si O O O O O Si Si O O O O Si O Si O Si O Hf Hf O Hf Hf Hf O O Hf Hf O O Hf Hf O Hf O O O O O O O Hf O Hf Hf O O O Hf O O O O O O Hf O O Hf O O O Hf O O O Hf O O O Hf O Hf O O O O O O O Hf Hf O Hf Hf O O O O O O O Mg O O O Zr Mg O Mg O Mg O Zr O Mg Mg", "tags": "000101010101000101100110101010011100000101101001111000110010110010111110122221212221221211212122211112212211221111111222222112211121212112212111111111111111111111", "positions_angstrom": [[4.192, 7.309, 6.257], [10.113, 2.678, 6.933], [5.676, 0.878, 5.135], [4.052, 4.687, 12.242], [7.445, 2.252, 6.641], [4.215, 7.462, 12.195], [2.158, 2.069, 6.412], [5.359, 8.648, 11.801], [2.629, 6.923, 6.03], [0.258, 0.602, 11.66], [1.363, 6.406, 8.358], [2.355, 5.965, 10.81], [7.486, 5.762, 8.592], [6.693, 7.176, 8.478], [5.198, 10.013, 5.954], [8.318, 0.33, 9.756], [8.448, 8.192, 6.391], [7.757, 5.18, 10.043], [8.085, 9.44, 14.762], [10.499, 6.681, 5.99], [5.989, 3.708, 5.267], [3.246, 3.025, 10.465], [0.458, 7.594, 10.708], [3.377, 1.341, 7.207], [8.273, 6.912, 14.342], [1.363, 6.176, 6.73], [8.049, 5.427, 13.543], [5.959, 2.256, 6.017], [4.993, 10.214, 12.084], [1.162, 3.162, 7.093], [6.44, 9.789, 6.975], [4.247, 2.528, 15.452], [0.993, 6.253, 9.951], [9.463, 0.133, 10.848], [8.837, 1.728, 7.238], [5.156, 6.067, 5.898], [8.263, 9.516, 8.794], [6.666, 4.734, 7.637], [5.213, 7.354, 9.095], [9.032, 4.701, 10.951], [4.788, 8.552, 5.351], [3.246, 2.421, 13.115], [4.791, 6.056, 9.994], [4.737, 2.256, 7.117], [6.905, 0.504, 10.503], [1.644, 3.34, 8.649], [6.424, 5.077, 6.043], [6.106, 0.926, 11.83], [7.011, 1.13, 13.121], [8.847, 3.243, 11.498], [10.321, 1.296, 13.054], [8.926, 6.031, 7.908], [8.643, 1.626, 8.845], [3.774, 10.405, 6.623], [4.008, 3.063, 11.846], [8.118, 8.38, 13.55], [4.245, 7.67, 7.855], [7.83, 5.786, 5.543], [5.368, 8.546, 10.186], [1.404, 4.589, 6.407], [8.986, 5.724, 12.247], [0.456, 8.273, 12.204], [8.938, 6.659, 6.398], [8.978, 0.225, 6.626], [9.407, 8.532, 12.62], [2.813, 1.052, 8.705], [10.431, 5.059, 10.186], [2.154, 2.192, 9.656], [1.134, 1.556, 10.7], [3.861, 6.057, 11.322], [6.729, 8.325, 12.653], [8.029, 9.513, 7.183], [4.845, 10.12, 18.651], [10.081, 2.042, 21.889], [4.833, 9.875, 20.788], [1.334, 8.436, 22.313], [6.582, 2.04, 21.89], [1.213, 3.865, 16.817], [10.081, 7.291, 21.888], [1.354, 7.435, 18.334], [3.083, 8.758, 20.496], [8.33, 9.878, 20.792], [3.082, 7.288, 21.885], [4.888, 4.972, 18.672], [1.328, 5.995, 22.255], [1.332, 4.624, 20.787], [10.049, 6.392, 18.197], [8.327, 5.998, 22.262], [3.169, 1.188, 18.373], [1.293, 10.182, 18.616], [8.333, 3.19, 22.315], [2.94, 7.869, 16.437], [6.582, 3.51, 20.5], [1.712, 2.182, 15.428], [8.333, 8.439, 22.316], [4.831, 8.436, 22.314], [8.33, 4.628, 20.79], [8.566, 1.891, 15.102], [8.263, 8.94, 16.87], [6.58, 1.126, 18.218], [1.465, 10.079, 14.986], [3.082, 3.508, 20.495], [4.83, 3.187, 22.314], [4.783, 9.004, 16.843], [8.327, 0.748, 22.264], [10.07, 0.789, 20.304], [6.604, 2.395, 16.575], [6.466, 7.713, 16.419], [1.334, 3.186, 22.313], [3.077, 0.784, 20.303], [3.11, 6.242, 18.143], [4.752, 7.435, 18.217], [6.522, 10.272, 16.675], [3.245, 0.842, 14.83], [3.223, 10.564, 16.757], [4.092, 6.051, 14.635], [6.59, 5.003, 16.509], [1.332, 9.874, 20.787], [10.08, 8.762, 20.5], [6.577, 0.787, 20.304], [1.328, 0.745, 22.257], [4.832, 4.625, 20.787], [3.078, 6.034, 20.302], [6.496, 5.206, 13.435], [8.325, 2.22, 18.356], [6.582, 7.288, 21.889], [6.576, 6.037, 20.302], [6.551, 6.229, 18.145], [1.507, 2.274, 18.253], [3.183, 4.615, 16.763], [4.832, 0.745, 22.26], [10.118, 5.19, 16.612], [6.583, 8.761, 20.5], [4.817, 2.219, 18.432], [10.069, 6.038, 20.303], [8.261, 3.532, 16.568], [10.088, 1.196, 18.293], [10.081, 3.512, 20.5], [3.082, 2.039, 21.887], [1.275, 9.013, 16.923], [4.831, 5.994, 22.258], [10.098, 7.878, 16.521], [8.304, 4.895, 18.538], [1.288, 4.934, 18.61], [8.32, 10.153, 18.597], [8.808, 4.37, 14.515], [9.99, 10.436, 16.681], [5.998, 6.232, 15.023], [1.255, 7.52, 13.394], [4.324, 9.543, 14.78], [1.449, 4.736, 14.82], [3.314, 4.247, 14.547], [6.99, 0.786, 15.0], [5.4, 2.358, 11.578], [10.461, 6.061, 14.76], [8.262, 7.461, 18.279], [3.109, 7.783, 14.3], [10.141, 2.611, 16.764], [10.499, 1.127, 15.112], [1.119, 9.763, 12.009], [5.032, 3.62, 17.064], [8.557, 2.466, 13.187]]}, "run_times": ["melt and quench of 2 cells with the learned potential PET-MAD, 64 runs (162 atoms): 2,016 to 4,498 s each on 4 vCPUs (AMD EPYC, Intel Xeon).", "r²SCAN relaxation, 128 runs (162 atoms): 100 to 1,011 s each on 16 vCPUs (AMD EPYC, Intel Xeon).", "HSE06 single point, 4 runs (162 atoms): 415 to 846 s each on 16 vCPUs (AMD EPYC, Intel Xeon)."]}